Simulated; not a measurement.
{"formula": "LaYTi2O6", "space_group": "Pmc2_1", "property": "magnetic ground state among collinear orders", "method": {"name": "r²SCAN+U (U = 1.4 eV on Ti)", "program": "dft", "known_error": "On oxides and halides with a U in our tests, it told rightly whether a magnet has a net moment or is an antiferromagnet in 158 of 184, missed measured ordered moments by 0.3 μB on average, and gave an order to 10 of 11 that really have none. Its competing phases and elements may have used one too. Put on one zero, their energies agreed within 0.13 meV per atom in nine of ten, but about one magnetic run in fifty ended in another state."}, "notes": ["The moments are spins alone, and a site's is that within a sphere whose radius is about 0.4 of its atom's shortest bond.", "A U can give moments to a compound with one d electron that really has none, as it does the metal SrVO₃, and VO₂, whose ions really pair."], "caution": "Some of these results are doubtful; see the notes after them.", "values": {"magnetic_order": "antiferromagnetic", "kind_of_order_is_decided_in_this_method": true, "net_moment_μB_per_formula_unit": 0.0, "site_moments_μB": {"Ti": [0.66, -0.66]}, "list_of_orders": [{"order": "the ground state's order (spins opposed in none of the Ti–Ti pairs at 3.77 Å, none at 3.93 Å, none at 3.98 Å and all at 4.01 Å)", "energy_meV_per_magnetic_atom": -2.3}, {"order": "parallel spins", "energy_meV_per_magnetic_atom": 0}, {"order": "spins opposed in all of the Ti–Ti pairs at 3.77 Å, none at 3.93 Å, none at 3.98 Å and all at 4.01 Å", "energy_meV_per_magnetic_atom": 0.8}, {"order": "spins opposed in all of the Ti–Ti pairs at 3.77 Å, none at 3.93 Å, none at 3.98 Å and none at 4.01 Å", "energy_meV_per_magnetic_atom": 3.1}, {"order": "spins opposed in none of the Ti–Ti pairs at 3.77 Å, all at 3.93 Å, all at 3.98 Å and all at 4.01 Å", "energy_meV_per_magnetic_atom": 9.4}]}, "structure": {"cell": {"a": 7.805, "b": 5.46, "c": 5.706}, "sites": [["La", "2a", 0, 0.2354, 0], ["Y", "2b", 0.5, 0.2672, 0.1335], ["Ti", "4c", 0.2578, 0.2468, 0.5612], ["O", "2a", 0, 0.3364, 0.5762], ["O", "2b", 0.5, 0.1271, 0.5197], ["O", "4c", 0.2109, 0.055, 0.2524], ["O", "4c", 0.3115, 0.4508, 0.8683]], "relaxed_in": "r²SCAN+U (U = 1.4 eV on Ti)", "starting_structure": "a calculated one from the Materials Project"}, "ground_state": {"method": "r²SCAN+U", "program": "dft", "energy_above_hull_meV_per_atom": 12}, "notes_on_the_results": {"notes": ["By their coarse meshes of k-points, the list's energies can be several meV off.", "Spins are parallel out to 3.97 Å, and opposed in all of the Ti–Ti pairs at 4.02 Å and in none at 5.45 Å. The spins form (100) layers 3.8 to 4.0 Å apart, two up and two down. The pairs that O bridges at over 140° are Ti–O–Ti at 3.92 Å (147°) and 3.97 Å (147°), all parallel; and Ti–O–Ti at 4.02 Å (152°), all opposed.", "This is the lowest state found from 26 collinear starts. The list's distances and energies, per Ti, are from rougher runs with fewer k-points, on the structure relaxed from parallel spins. With the two compared states relaxed and with the full k-points, this state lies 2.9 meV per Ti below parallel spins. The list leaves out further states, from +3.4 up.", "The electrons with a U may settle in several states, and this is the lowest that a search found in this cell."]}}